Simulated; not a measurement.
{"formula": "GdTiGe", "space_group": "P4/nmm", "property": "Mössbauer parameters", "of": {"nucleus": "155Gd"}, "method": {"name": "r²SCAN", "program": "dft", "known_error": "In our tests its isomer shifts missed 17 measured ones by 0.02 mm/s on average, of a range of 0.7."}, "notes": ["The parameters are for atoms at rest. Velocities are for the γ ray of 86.5 keV. The coupling is eQVzz, for the ground level's tabulated quadrupole moment Q of +1270 mb (Stone, IAEA, INDC(NDS)-0833, 2021).", "The isomer shift is against a source in SmPd₃, from the density at the nucleus by a straight line that is fitted to the measured shifts of 17 sites. Thirteen of those sites are in closely related silicides, and none is in an oxide. In our tests on three metals, Vzz was 0.4 to 1.6 times the measured one.", "Spin–orbit coupling is left out, which can move the gradients at and beside Gd. In our tests it moved some heavy elements' by next to nothing, and Bi's in Bi₂Se₃ by over half.", "The gradients are those of the magnetic state, whose order, uneven filling of the orbitals or slight distortion can give a site a gradient or an asymmetry that the structure's symmetry forbids.", "A range runs over a site's atoms, which the magnetic state makes differ.", "The remaining notes are on the crystal's structure and ground state.", "A real form can lie above another if it is made at high pressure or temperature. DFT can also misrank two forms, as r²SCAN puts rutile above anatase, and hcp Co above bcc.", "r²SCAN can give a metal moments that are too large, or that the real one lacks, and can choose the wrong order."], "structure": {"origin_choice": 2, "cell": {"a": 4.047, "c": 7.859}, "sites": [["Gd", "2c", 0.25, 0.25, 0.3524], ["Ti", "2a", 0.75, 0.25, 0], ["Ge", "2c", 0.25, 0.25, 0.7677]], "relaxed_in": "r²SCAN", "starting_structure": "a measured one from the Crystallography Open Database"}, "values": {"sites": {"Gd": {"isomer_shift_mm_per_s": {"from": 0.41, "to": 0.43}, "quadrupole_coupling_mm_per_s": {"from": -2.25, "to": -1.46}, "Vzz_1e21_V_per_m2": {"from": -5.1, "to": -3.33}, "asymmetry": 0, "Vzz_axis": "along c (towards a neighbouring Ge)"}}}, "ground_state": {"method": "r²SCAN", "program": "dft", "energy_above_hull_meV_per_atom": 6, "magnetic_order": "antiferromagnetic"}, "notes_on_the_results": {"notes": ["No hyperfine field is given, since in our tests at Eu and Gd its contact part was 3 to 8 times the whole measured field.", "The remaining notes are on the crystal's structure and ground state.", "The crystal lies 6 meV per atom above another structure of this formula, a measured one (COD 1522160) in space group I4/mmm."]}, "run_times": {"this_property": ["r²SCAN single point with electric field gradients, 2 runs (12 atoms, spin-polarised): 27 s (324 k-points) and 53 s (726 k-points) on 16 vCPUs (AMD EPYC)."]}}